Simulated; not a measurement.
{"formula": "Y2CdSe4", "space_group": "Fd-3m", "property": "band gap", "method": {"name": "HSE06, without phonons or spin–orbit coupling, but for the values that name the coupling", "program": "dft", "known_error": "In our tests on 150 semiconductors to which it gave 1 to 4 eV, HSE06 missed the measured gap by 0.3 eV on average, and was up to about 1 eV too narrow in ionic ones."}, "notes": ["The change that spin–orbit coupling makes to the gap is from HSE06 made self-consistent with it.", "In our tests on 16 gaps under 4 eV, HSE06 with the coupling was 0.2 eV narrower than measured on average, and it can be 1 eV narrower in an ionic crystal."], "structure": {"origin_choice": 2, "cell": {"a": 11.681}, "sites": [["Y", "16c", 0, 0, 0], ["Cd", "8b", 0.375, 0.375, 0.375], ["Se", "32e", 0.2439, 0.2439, 0.2439]], "relaxed_in": "r²SCAN+rVV10", "starting_structure": "a calculated one from the Materials Project"}, "values": {"band_gap_eV": 1.48, "gap_type": "direct", "valence_top_at": "Γ", "conduction_bottom_at": "Γ", "least_direct_gap_eV": 1.48, "band_gap_with_spin_orbit_eV": 1.33, "least_direct_gap_with_spin_orbit_eV": 1.33}, "ground_state": {"method": "r²SCAN+rVV10", "program": "dft", "energy_above_hull_meV_per_atom": 3, "band_gap_eV": 1.05, "magnetic_order": "none"}, "run_times": {"this_property": ["HSE06 single point (14 atoms, 4×4×4 k-mesh): 30 s on 16 vCPUs (AMD EPYC).", "r²SCAN+SOC single point with band energies (14 atoms, 16 k-points, with a search for the band edges over many further k-points): 12 s on 16 vCPUs (AMD EPYC).", "HSE06 single point with band energies (14 atoms, 3×3×3 k-mesh, bands at 1 k-point): 27 s on 16 vCPUs (AMD EPYC).", "HSE06+SOC single point (14 atoms, 3×3×3 k-mesh): 85 s on 32 vCPUs (AMD EPYC).", "r²SCAN single point, 2 runs (14 atoms): 9 s (3×3×3 k-mesh) and 13 s (5×5×5 k-mesh) on 4 vCPUs (AMD EPYC).", "r²SCAN single point with band energies, 2 runs (14 atoms, 3×3×3 k-mesh): 8 s (bands at 2 k-points) and 15 s (bands at 22 k-points) on 4 vCPUs (AMD EPYC).", "Together these used 67 vCPU-minutes."]}}